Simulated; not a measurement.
{"formula": "RhSiTe", "space_group": "P2_1/c", "property": "Seebeck coefficient against doping and temperature", "of": {"carriers": "holes"}, "method": {"name": "Boltzmann equation at a constant relaxation time, on r²SCAN's bands with spin–orbit coupling", "program": "The DFT code and BoltzTraP2 26.3.1", "known_error": "In our tests on 18 doped crystals with gaps under 1 eV in r²SCAN, it missed 76 measured coefficients by 24 μV/K in the median, and nine in ten by under 100."}, "notes": ["Each mass is that of one parabolic band with as many holes and the same conductivity or Seebeck coefficient. Those are of the holes alone, and count the undoped crystal's own among them.", "The values without an axis are for grains of all orientations side by side. In so low a symmetry the axes are the conductivity's principal ones, which are found anew at each doping and temperature.", "While one sign of carrier conducts, the coefficient depends on how the relaxation time changes with energy, and not on its length. The second set of values has scattering in proportion to the density of states, which in doped crystals missed measurements by more, nearly always falling short, and sometimes had the wrong sign.", "Doping only moves the Fermi level in the static crystal's bands, which is crude at 10²¹ per cm³. Phonon drag and polarons are left out, and whether the crystal can be so doped or so heated isn't calculated."], "caution": "Some of these results are doubtful; see the notes after them.", "values": {"net_doping_per_cm3": [1e+18, 1e+19, 1e+20, 1e+21], "seebeck_coefficient_microvolt_per_K": {"300 K": [550, 354, 173, 63], "600 K": [624, 461, 270, 110], "900 K": [161, 424, 324, 146]}, "seebeck_coefficient_with_scattering_by_density_of_states_microvolt_per_K": {"300 K": [477, 283, 113, 16], "600 K": [471, 380, 192, 44], "900 K": [-71, 260, 245, 78]}, "seebeck_coefficient_by_axis_microvolt_per_K": {"best conducting": {"300 K": [546, 350, 171, 56], "600 K": [627, 454, 262, 101], "900 K": [254, 441, 314, 136]}, "second": {"300 K": [557, 360, 174, 60], "600 K": [626, 460, 267, 105], "900 K": [172, 425, 321, 143]}, "third": {"300 K": [548, 353, 179, 92], "600 K": [606, 493, 305, 145], "900 K": [-41, 375, 361, 179]}}, "conductivity_over_relaxation_time_1e18_per_ohm_m_s": {"300 K": [0.074, 0.73, 7.0, 55], "600 K": [0.064, 0.61, 5.9, 48], "900 K": [0.33, 0.6, 4.9, 41]}, "conductivity_over_relaxation_time_by_axis_1e18_per_ohm_m_s": {"best conducting": {"300 K": [0.12, 1.1, 11, 79], "600 K": [0.097, 0.92, 8.9, 68], "900 K": [0.42, 0.85, 7.1, 57]}, "second": {"300 K": [0.079, 0.8, 7.8, 60], "600 K": [0.07, 0.67, 6.5, 51], "900 K": [0.35, 0.65, 5.3, 44]}, "third": {"300 K": [0.026, 0.26, 2.4, 25], "600 K": [0.026, 0.24, 2.4, 25], "900 K": [0.21, 0.31, 2.4, 23]}}, "undoped_seebeck_coefficient_microvolt_per_K": {"300 K": 204, "600 K": 121, "900 K": 93}, "undoped_seebeck_coefficient_with_scattering_by_density_of_states_microvolt_per_K": {"300 K": -660, "600 K": -284, "900 K": -120}, "undoped_seebeck_coefficient_by_axis_microvolt_per_K": {"best conducting": {"300 K": 366, "600 K": 254, "900 K": 197}, "second": {"300 K": 406, "600 K": 163, "900 K": 105}, "third": {"300 K": -398, "600 K": -204, "900 K": -113}}, "undoped_conductivity_over_relaxation_time_1e18_per_ohm_m_s": {"300 K": 1.2e-05, "600 K": 0.019, "900 K": 0.32}, "undoped_conductivity_over_relaxation_time_by_axis_1e18_per_ohm_m_s": {"best conducting": {"300 K": 1.6e-05, "600 K": 0.024, "900 K": 0.4}, "second": {"300 K": 1.1e-05, "600 K": 0.019, "900 K": 0.33}, "third": {"300 K": 8e-06, "600 K": 0.012, "900 K": 0.22}}, "undoped_carriers_of_each_sign_per_cm3": {"300 K": 88000000000000.0, "600 K": 1.7e+17, "900 K": 3.6e+18}, "fermi_level_below_the_valence_band_top_eV": {"300 K": [-0.09, -0.03, 0.04, 0.18], "600 K": [-0.26, -0.14, -0.01, 0.16], "900 K": [-0.34, -0.27, -0.09, 0.13]}, "conductivity_mass_in_electron_masses": {"300 K": [0.38, 0.38, 0.4, 0.51], "600 K": [0.46, 0.46, 0.47, 0.59], "900 K": [0.56, 0.56, 0.58, 0.69]}, "seebeck_mass_in_electron_masses": {"300 K": [1.6, 1.6, 1.6, 2.2], "600 K": [1.8, 1.8, 1.9, 2.0], "900 K": [1.9, 1.9, 1.9, 2.0]}, "highest_power_factor_over_relaxation_time_1e10_W_per_m_K2_s": {"300 K": 24, "600 K": 63, "900 K": 90}, "doping_at_that_power_factor_per_cm3": {"300 K": 6e+20, "600 K": 6e+20, "900 K": 7e+20}, "seebeck_coefficient_at_that_power_factor_microvolt_per_K": {"300 K": 84, "600 K": 146, "900 K": 168}, "with_a_coefficient_of_at_least_100_microvolt_per_K": {"highest_power_factor_over_relaxation_time_1e10_W_per_m_K2_s": {"300 K": 24}, "doping_at_that_power_factor_per_cm3": {"300 K": 4e+20}, "seebeck_coefficient_at_that_power_factor_microvolt_per_K": {"300 K": 102}}, "gap_of_these_bands_eV": 0.63}, "structure": {"cell": {"a": 6.38, "b": 6.286, "c": 6.354, "beta": 114.82}, "sites": [["Rh", "4e", 0.2111, 0.0149, 0.2091], ["Si", "4e", 0.142, 0.1475, 0.8341], ["Te", "4e", 0.3395, 0.6193, 0.147]], "relaxed_in": "r²SCAN", "starting_structure": "a calculated one from the Alexandria database"}, "ground_state": {"method": "r²SCAN", "program": "dft", "energy_above_hull_meV_per_atom": 18, "magnetic_order": "none"}, "notes_on_the_results": {"notes": ["The undoped crystal's own electrons and holes change the coefficient by 10 μV/K or more up to 10¹⁸ per cm³ at 600 K and up to 10¹⁹ at 900 K, and the second set's often at heavier doping and lower temperature too. Those values hang on the gap, and on giving electrons and holes the same relaxation time. r²SCAN usually makes a gap too narrow. HSE06 gives these bands a gap of 0.95 eV.", "The bands have a gap of 0.63 eV, against a gap of 0.67 eV without spin–orbit coupling.", "Within 0.3 eV of their top, the valence bands have maxima at a point near k = (0.12, 0, 0.35) (2 valleys), at a point near k = (0.15, 0.42, −0.54) (4 valleys, 0.01 eV lower), at the zone-boundary point k = (0, 0.5, 0.5) (one valley, 0.08 eV lower), at a point near k = (0.5, 0, −0.26) (2 valleys, 0.10 eV lower) and further off at other points. Here k is in the reciprocal axes of the conventional cell. Valleys with a barrier of under 15 meV between them count as one. Where two bands cross, the interpolation can make the crossing look like a valley.", "The sums count the calculated bands' states within 1.2 eV of the band edges, with BoltzTraP2's limit on the Fermi function's argument (fd._FD_XMAX) set to 60. For the second set, our script finds the mean squared velocity at each energy in bins of 0.005 meV, on up to eight randomly shifted k-meshes.", "BoltzTraP2 interpolated the bands from 596 k-points that symmetry leaves distinct, and misses further points near the edges by about 5 meV. As a check, the sums were repeated with those further points in the interpolation, with other random shifts. That changes the given tables of Seebeck coefficients and conductivities by 1% or less, with a coefficient's size taken as at least 86 μV/K and at most 500.", "The undoped values hang on the gap, and the coefficient above all on the assumption that electrons and holes have the same relaxation time. At 300, 600 and 900 K the two sets disagree even in its sign, so the bands alone don't settle it. At 300 K they hold only for a perfect crystal, since a real one's defects can outnumber so few carriers.", "The highest power factor is sought among the dopings of 10¹⁷ to 10²¹ per cm³ that give the coefficient the carriers' own sign, and leave the Fermi level within 0.5 eV of the gap. At 300 K its coefficient is under 100 μV/K in size, so the carriers' own conduction of heat would leave a poor thermoelectric.", "The remaining notes are on the crystal's structure and ground state.", "Another structure of this formula, one built by analogy in space group Pbca, lies 8 meV per atom below the crystal.", "Without spin–orbit coupling, a narrow gap in r²SCAN of a compound of Sb, Te, Hg or Tl can be too wide as well as too narrow."]}, "run_times": {"this_property": ["r²SCAN+SOC single point with band energies, 6 runs (12 atoms, 96 k-points): from 11 s (bands at 18 k-points) to 1.8 min (bands at 130 k-points) on 16 vCPUs, summing to 5.6 min.", "BoltzTraP2, band interpolation and Boltzmann transport, 2 runs (12 atoms, 10 bands): 46 s (596 irreducible k-points) and 47 s (636 irreducible k-points) on 4 vCPUs (Intel Xeon).", "BoltzTraP2, band interpolation and search for valleys (12 atoms, 10 bands, 596 irreducible k-points): 22 s on 4 vCPUs (Intel Xeon).", "Together these used 97 vCPU-minutes."]}}